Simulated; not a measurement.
{"formula": "NiRhAuSn", "space_group": "F-43m", "property": "orbital make-up of the electronic states", "method": {"name": "r²SCAN, with Löwdin's projections of the states", "program": "our DFT code", "known_error": "In our tests on 61 crystals, our DFT code and VASP agreed within 0.05 eV on a centre and 1 point on a share nine times in ten, but another choice of orbitals often changes a share by 10 to 60% of itself, and typically moves a centre by 0.1 eV, or by 0.3 for an early metal's d and 0.7 for a metal's p."}, "notes": ["Our DFT code projects the states on free atoms' orbitals, made orthogonal by Löwdin's method, and our own script averages over energy, so counts and shares are approximate.", "A shell's centre is the mean energy of the middle 80% of its filled states, over all its element's atoms, and its marks are the means around their 10% and 90% points. Its count includes its share of the bonds, so a formally empty shell has one too.", "Energies are from the Fermi level, and states are counted down to −12 eV, or −17 for Sn 5s and Sn 5p. A shell may have gaps between its marks, so its centre is a mean and needn't be a level. Weight in a distant band can pull a mark far out, and the centre too.", "Densities of states are of both spins, and are converged to about 5%, except beside narrow peaks and in dips. Those at the Fermi level are averaged over about 0.1 eV, so beside a steep edge they take in its tail.", "The rest of the states lies in shells that aren't named, such as most elements' outer s, or in no orbital, as between the atoms. Most metals' empty p shells aren't projected on, so their neighbours' counts and shares take in part of that weight.", "These states are calculated without spin–orbit coupling, which would split Au 5d and Sn 5p."], "values": {"filled_shells": {"Ni 3d": {"electrons_per_atom": 9.0, "centre_eV": -1.47, "lower_mark_eV": -3.1, "upper_mark_eV": -0.7}, "Rh 4d": {"electrons_per_atom": 8.6, "centre_eV": -2.45, "lower_mark_eV": -5.5, "upper_mark_eV": -0.8}, "Au 5d": {"electrons_per_atom": 9.7, "centre_eV": -4.91, "lower_mark_eV": -6.1, "upper_mark_eV": -2.0}, "Sn 5s": {"electrons_per_atom": 1.4, "centre_eV": -8.51, "lower_mark_eV": -10.1, "upper_mark_eV": -3.5}, "Sn 5p": {"electrons_per_atom": 2.8, "centre_eV": -4.35, "lower_mark_eV": -6.9, "upper_mark_eV": -1.5}}, "states_at_the_fermi_level_per_eV_per_atom": 0.65, "mean_states_per_eV_per_atom_in_ranges_from_the_fermi_level": {"−1.5 to 0 eV": 1.33, "−0.3 to 0 eV": 0.63, "0 to 0.3 eV": 0.54, "0 to 1.5 eV": 0.42}, "shares_at_the_fermi_level_percent": {"Rh 4d": 35, "Ni 3d": 34, "Sn 5p": 15, "Au 5d": 4, "Sn 5s": 2, "the rest": 10}, "states_at_the_fermi_level_per_eV_per_atom_of_its_element": {"Ni 3d": 0.87, "Rh 4d": 0.91, "Au 5d": 0.11, "Sn 5s": 0.041, "Sn 5p": 0.4}}, "structure": {"cell": {"a": 6.265}, "sites": [["Ni", "4a", 0, 0, 0], ["Rh", "4b", 0.5, 0.5, 0.5], ["Au", "4c", 0.25, 0.25, 0.25], ["Sn", "4d", 0.75, 0.75, 0.75]], "relaxed_in": "r²SCAN", "starting_structure": "a calculated one from the Open Quantum Materials Database"}, "ground_state": {"method": "r²SCAN", "program": "our DFT code", "energy_above_hull_meV_per_atom": 126, "magnetic_order": "none"}, "notes_on_the_results": {"notes": ["Within 1.5 eV of the Fermi level the density of states, per eV and atom and averaged over about 0.1 eV, is highest (2.54) at −0.85 eV. It stays above half of that from −1.18 to −0.63 eV. Within 1.5 eV of the Fermi level it is lowest (0.31) at the upper end of that range."]}, "run_times": {"this_property": ["Our DFT code, r²SCAN single point with density of states (4 atoms, 10×10×10 k-mesh, 18×18×18 k-mesh for the density of states): 58 s on 4 vCPUs (Intel Xeon)."]}}